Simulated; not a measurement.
{"formula": "FeAs2", "space_group": "Pnnm", "property": "band gap under pressure", "method": {"name": "r²SCAN, from cells of slightly less and more volume with the shape and atoms relaxed, at 0 K", "program": "dft", "known_error": "In our tests of r²SCAN on nine mostly stiff crystals without moments, the gap's dE/d ln V was on average 1.0 eV from the measured one and its dE/dP 7 meV per GPa, though a soft crystal's error per GPa can be many times that."}, "caution": "Some of these results are doubtful; see the notes after them.", "structure": {"cell": {"a": 5.25, "b": 5.966, "c": 2.873}, "sites": [["Fe", "2a", 0, 0, 0], ["As", "4g", 0.1787, 0.363, 0]], "relaxed_in": "r²SCAN", "starting_structure": "a measured one from the Crystallography Open Database"}, "values": {"gap_slope_with_pressure_meV_per_GPa": 5.1, "gap_slope_with_log_volume_eV": -0.75, "least_direct_gap_slope_with_log_volume_eV": -1.26, "hydrostatic_bulk_modulus_GPa": 149}, "ground_state": {"method": "r²SCAN", "program": "dft", "energy_above_hull_meV_per_atom": 0, "band_gap_eV": 0.51, "magnetic_order": "none"}, "notes_on_the_results": {"notes": ["With 2% less and more volume (steps of 0.02 in ln V), and the shape and atoms relaxed, the pressure changes by +3.11 and −2.83 GPa, which is a bulk modulus of 149 GPa. Each 1% of volume changes a by 0.24%, b by 0.32% and c by 0.44%.", "The r²SCAN gap changes by +12 meV when squeezed and by −18 meV when stretched, so dE/d ln V is −0.75 eV and dE/dP is 5.1 meV per GPa.", "The least direct gap changes by +25 meV when squeezed and by −25 meV when stretched, so its dE/d ln V is −1.26 eV and its dE/dP is 8.5 meV per GPa.", "A slope of under 1 eV in the volume is within the method's error, so even its sign is unsure.", "The remaining notes are on the crystal's structure and ground state.", "At its size, the gap in r²SCAN is typically 20 to 40% too narrow, by our tests, and can be under half the real one."]}, "run_times": {"this_property": ["r²SCAN relaxation in a fixed cell, 6 runs (6 atoms, 440 k-points): from 11 s (1 step) to 21 s (3 steps) on 4 vCPUs (AMD EPYC), summing to 1.7 min.", "r²SCAN single point with band energies, 3 runs (6 atoms, 270 k-points): from 6 s (bands at 78 k-points) to 7 s (bands at 73 k-points) on 4 vCPUs (AMD EPYC), summing to 20 s.", "Together these used 8.0 vCPU-minutes."]}}